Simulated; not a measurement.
{"title": "Dissociative adsorption, on bare Ir(111): CCTBA dissociates at its Co–C bond", "sort": "dissociative adsorption", "process": "Steps of this sort occur in chemical vapour and atomic layer deposition. These molecules and this surface are one of many combinations that were calculated for comparison, and need not be a working process.", "equation": "CCTBA → CO* + C₁₁H₁₀Co₂O₅*", "notation": "A star marks what is bound to the surface.", "surface": "bare Ir(111)", "molecules": ["CCTBA, dicobalt hexacarbonyl tert-butylacetylene"], "series": [{"series": "on several surfaces: CCTBA dissociates at its Co–C bond", "what_changes": "the surface", "here": "bare Ir(111)"}], "method": {"slab": "The slab was cut from the bulk crystal, with 4 atomic layers. The lowest 2 are held at the bulk's places. The cell has r²SCAN+rVV10's own lattice constants. For this record DFT relaxed all but the 32 held atoms of the slab's 64 (Ir₆₄), in a periodic cell of 10.84 by 10.84 Å at 120° (1.02 nm²) that is 30 Å high.", "dft": "Plane-wave PAW DFT in our DFT code, with a cutoff of 570 eV (around which the plane waves fade out), a 3×3 mesh of k-points shifted from Γ by 0.5 and 0.5 of a step, Gaussian smearing of 0.2 eV and a dipole correction. Each gas is one molecule in a box, at the same cutoff. Structures were converged on r²SCAN+rVV10's own forces, to 0.03 eV/Å unless a doubt says otherwise, by our optimiser, in which a learned potential only chooses the next point. Each energy is then a single point with a search for lower electronic states, magnetic ones included. The values in rev-vdW-DF2 and RPBE are such single points on r²SCAN+rVV10's structures, and not those methods' own minima or saddles. RPBE has no dispersion term, so can put a state that dispersion binds, as it does a large adsorbed molecule, far too high.", "search": "Paths were searched with the potential PET-MAD (PET-MAD-S 1.6, learned from r²SCAN without spin), with D3(BJ) added. From 2 choices of reacting atoms it relaxed 221 poses with the bonds half made, tried to climb from 40 of them to saddles, and drove the bonds from 20 other starts, and found 3 paths, repeats included. The choices were of these sorts: over one Ir atom; with the molecule's Co brought to an Ir atom bonded to nine Ir, and its C to an Ir atom bonded to nine Ir. A second learned potential made 144 further searches for saddles and relaxed 200 poses of the adsorbed gas. The path that is given began as the second potential's proposal. 4 of the lowest paths were then tried in DFT. The record gives one that runs downhill from the gas if there is one, and otherwise the lowest, preferring those without side reactions. Each saddle has a negative curvature in DFT, and was followed down on both sides. A lower path, or another reaction altogether, may exist. Any barrier between the gas and the path's start wasn't searched for in DFT.", "zero_point_terms": "They are harmonic, from the vibrations of 10 atoms at and around the reacting bonds, with all the others held. Each is for r²SCAN+rVV10's own states, and needn't suit a method whose value is between others. None is given for a value whose free molecule isn't wholly among those atoms.", "warnings": "The optimiser's points go through the program's interface for dynamics, which can warn of a trajectory's energy whenever the search jumps to an unrelated structure. A real change of electronic state at a given structure shows against its single point, and is then listed as a doubt."}, "known_errors": ["This sort of step missed our check against measurements. Against 10 barriers from the gas to the dissociation of H₂, CH₄ and NH₃ on elemental metals, derived from experiments, r²SCAN+rVV10 was off by 0.34 eV on average (55% of their mean size), and too low in 9. Of 24 differences over 0.3 eV between those cases, r²SCAN+rVV10 had the right sign in 24, and was off by 0.26 eV (35%) on average. Most of the references are for a rigid face, where ours relaxes. That of H₂ on Ru is on the way in from the gas, where ours is a later saddle. No precursor was checked.", "In 97 random steps of this kind, searched with one potential, a second search with twice the tries found a path more than 0.1 eV lower, or one with no barrier, in 16, where barriers averaged 0.9 eV. Three slower ones hadn't ended, and neither search can find a mechanism that wasn't among its routes.", "On our structures, mostly of non-metals, VASP's single points repeated 133 of r²SCAN+rVV10's barriers to 0.008 eV on average (1% of their mean size), and 159 reaction energies to 0.012 eV (1%). A finer k-mesh moved such values by under 0.01 eV on average (under 1%), and by 0.17 eV at most.", "Energies are electronic ones, extrapolated to no smearing, with no zero-point, thermal or entropy terms and no spin–orbit coupling. They hold for this slab and coverage, and the slab's size wasn't varied for this case."], "doubts": ["Some of these results are doubtful; see the notes after them."], "reacting_bonds": {"site_and_mechanism": "with the molecule's Co brought to an Ir atom bonded to nine Ir, and its C to an Ir atom bonded to nine Ir", "bonds_to_break": ["Co71–C72"], "pairs_that_the_search_drew_together": ["Co71–Ir52", "C72–Ir51"]}, "outcome": "One saddle was found on the path.", "values": [{"quantity": "barrier", "definition": "The energy of the saddle less that of the path's start.", "eV": {"rev-vdW-DF2": 0.32, "RPBE": 0.83}, "zero_point_term_to_add_eV": {"r²SCAN+rVV10": -0.03}}, {"quantity": "saddle's energy from the gas", "definition": "The energy of the saddle less that of the reactants apart. It's negative where the saddle lies below the gas's level.", "eV": {"rev-vdW-DF2": -0.27, "RPBE": 1.49}}, {"quantity": "reverse barrier", "definition": "The energy of the saddle less that of the path's end.", "eV": {"r²SCAN+rVV10": 2.87, "rev-vdW-DF2": 2.61, "RPBE": 1.7}, "agreement": "The slab's 2 methods with dispersion span 0.26 eV, or 9% of r²SCAN+rVV10's value.", "zero_point_term_to_add_eV": {"r²SCAN+rVV10": 0.04}}, {"quantity": "largest rise", "definition": "Each method's own largest rise from one state to a later one, between the reactants and the products, among the states that it calculated. In r²SCAN+rVV10 it's from the path's start to the saddle.", "eV": {"rev-vdW-DF2": 0.32, "RPBE": 1.49}, "zero_point_term_to_add_eV": {"r²SCAN+rVV10": -0.03}}, {"quantity": "adsorption energy", "definition": "The energy of the path's start less that of the reactants apart. It's negative where the gas binds, before it reacts. Only places near the reacting sites were searched.", "eV": {"r²SCAN+rVV10": -0.89, "rev-vdW-DF2": -0.58, "RPBE": 0.65}, "agreement": "The slab's 2 methods with dispersion agree on the sign, and span 0.31 eV, or 35% of r²SCAN+rVV10's value. RPBE, without dispersion, has the opposite sign to r²SCAN+rVV10."}, {"quantity": "reaction energy", "definition": "The energy of the path's end less that of the reactants apart. It's negative where the step releases energy. The product is the minimum in which this path ends, and may not be the lowest.", "eV": {"r²SCAN+rVV10": -3.55, "rev-vdW-DF2": -2.87, "RPBE": -0.21}, "agreement": "The slab's 2 methods with dispersion agree on the sign, and span 0.68 eV, or 19% of r²SCAN+rVV10's value. RPBE, without dispersion, has the same sign as r²SCAN+rVV10."}, {"quantity": "reaction energy to the lowest product found", "definition": "The same equation's energy, to the lowest product of this equation alone that DFT met in its search for paths, relaxed again. In it Co71 is bonded to C76, C70, C74, C69, Co78, Ir64, Ir52 and Ir49; C72 is bonded to O73, Ir55, Ir56 and Ir51.", "eV": {"r²SCAN+rVV10": -3.77, "rev-vdW-DF2": -3.12, "RPBE": -0.53}, "agreement": "The slab's 2 methods with dispersion agree on the sign, and span 0.65 eV, or 17% of r²SCAN+rVV10's value. RPBE, without dispersion, has the same sign as r²SCAN+rVV10."}], "notes": ["In the potential, 1 of the 3 paths that were found reached the product with no saddle.", "The first search's path had its top at -0.68 eV from the reactants apart in r²SCAN+rVV10, and a saddle at which none of the step's bonds was clearly changing. So the search was repeated from another seed. That gave no path, so this record gives the first.", "No rate is given, since the barrier or the vibrations that were calculated don't support one."], "states": {"about": "All of these are r²SCAN+rVV10's, unless a key names another method. An atom's number is its place in the cell, and a bonded neighbour is any atom within about 1.3 times the sum of the covalent radii, which at a saddle can be a mere contact. Energies count from the surface before the step, with any arriving gas far away. An imaginary wavenumber is from DFT's curvature along a direction that the optimiser's model gave, so its size is a lower limit. Stiff vibrations are the harmonic ones above 1300 cm⁻¹, of the atoms around the reacting bonds alone. Where a molecule has no bound empty level, its LUMO is a state of its box. A d band's centre is taken from 10 eV below the Fermi level to 5 eV above. The dipole is the whole cell's, and is positive where its positive end is on top.", "in_order": [{"state": "the surface before the step", "is": "a minimum", "bonded_neighbours_Å": {"Ir51": "9 Ir at 2.68 to 2.71", "Ir52": "9 Ir at 2.68 to 2.71"}, "bader_charges_e": {"Ir51": -0.07, "Ir52": -0.07}, "work_function_eV": 5.63, "d_band_centres_from_the_fermi_level_eV": {"Ir51": -2.39, "Ir52": -2.39}, "dipole_e_Å": 0.01}, {"state": "the arriving gas", "is": "a molecule of Co₂C₁₂H₁₀O₆", "lengths_Å": {"Co71–C72": 1.78}, "stiff_vibrations_per_cm": [1538, 1620, 1656, 2080, 3228], "bonded_neighbours_Å": {"Co71": "C76 1.75, C72 1.78, C74 1.78, C70 1.94, C69 1.97, Co78 2.45", "C72": "O73 1.14, Co71 1.78"}, "bader_charges_e": {"Co71": 0.66, "C72": 1.01}, "homo_lumo_gap_eV": {"r²SCAN+rVV10": 2.75}}, {"state": "the path's start", "is": "a minimum", "energy_eV": -0.89, "lengths_Å": {"Co71–C72": 1.78, "Co71–Ir52": 4.59, "C72–Ir51": 3.77}, "stiff_vibrations_per_cm": [1532, 1607, 1640, 2045, 3225], "bonded_neighbours_Å": {"Ir51": "9 Ir at 2.68 to 2.71", "Ir52": "9 Ir at 2.68 to 2.71", "Co71": "C76 1.75, C72 1.78, C74 1.79, C70 1.94, C69 1.97, Co78 2.45", "C72": "O73 1.15, Co71 1.78"}, "bader_charges_e": {"Ir51": -0.03, "Ir52": -0.09, "Co71": 0.66, "C72": 0.99, "sum over the atoms from the gas": -0.04}, "work_function_eV": 5.23, "dipole_e_Å": 0.24}, {"state": "the saddle", "is": "a saddle", "lengths_Å": {"Co71–C72": 1.8, "Co71–Ir52": 3.57, "C72–Ir51": 3.25}, "imaginary_wavenumber_per_cm": 89, "stiff_vibrations_per_cm": [1445, 1529, 1626, 2039, 3217], "bonded_neighbours_Å": {"Ir51": "9 Ir at 2.67 to 2.72", "Ir52": "9 Ir at 2.71 to 2.74", "Co71": "C76 1.76, C74 1.79, C72 1.80, C70 1.94, C69 1.98, Co78 2.47", "C72": "O73 1.14, Co71 1.80"}, "bader_charges_e": {"Ir51": -0.04, "Ir52": -0.07, "Co71": 0.67, "C72": 1.0, "sum over the atoms from the gas": -0.08}, "work_function_eV": 4.81, "dipole_e_Å": 0.47, "other_bonds_since_the_reactants": "Ir49–O77 formed"}, {"state": "the path's end", "is": "a minimum", "energy_eV": -3.55, "lengths_Å": {"Co71–C72": 3.44, "Co71–Ir52": 2.55, "C72–Ir51": 2.09}, "stiff_vibrations_per_cm": [1395, 1439, 1560, 1710, 3237], "bonded_neighbours_Å": {"Ir51": "C72 2.09, Co71 2.73, 9 Ir at 2.73 to 2.81", "Ir52": "C76 1.97, Co71 2.55, 9 Ir at 2.72 to 2.82", "Co71": "C76 1.88, C74 1.95, C70 1.98, C69 1.99, Co78 2.49, Ir52 2.55, Ir56 2.66, Ir51 2.73", "C72": "O73 1.19, Ir51 2.09, Ir62 2.09, Ir50 2.09"}, "bader_charges_e": {"Ir51": -0.05, "Ir52": 0.0, "Co71": 0.59, "C72": 0.72, "sum over the atoms from the gas": -0.47}, "work_function_eV": 5.14, "dipole_e_Å": 0.28, "other_bonds_since_the_reactants": "Ir50–C72, Ir51–Co71, Ir52–C76, Ir56–Co71, Ir56–C74 and Ir62–C72 formed"}]}, "structures": {"about": "Positions in Å of the reacting groups and the atoms that hold them, with the vacuum along +z. The slab is periodic in its plane, so two bonded atoms may be printed a cell apart. The minima and saddles are r²SCAN+rVV10's.", "the path's start": "Ir49 0.00 6.26 12.57; Ir50 -1.35 8.61 12.57; Ir51 2.71 1.56 12.57; Ir52 1.36 3.91 12.57; Ir56 4.07 3.92 12.57; Ir62 1.36 -0.79 12.57; C65 -1.98 3.39 16.12; C66 -1.25 2.34 16.97; C67 -2.24 1.77 18.01; C68 -0.76 1.21 16.07; C69 -0.13 3.01 17.69; C70 0.13 4.03 18.53; Co71 1.50 3.98 17.16; C72 2.28 2.76 16.12; O73 2.81 1.92 15.54; C74 2.85 4.97 17.78; O75 3.71 5.61 18.16; C76 0.79 5.23 16.15; O77 0.31 6.11 15.60; Co78 1.17 2.49 19.07; C79 0.11 1.91 20.34; O80 -0.57 1.55 21.18; C81 1.81 0.94 18.45; O82 2.21 -0.06 18.06; C83 2.46 3.16 20.10; O84 3.28 3.61 20.76; H85 -2.85 2.94 15.63; H86 -1.32 3.77 15.33; H87 -2.31 4.24 16.72; H88 -2.57 2.54 18.70; H89 -3.11 1.35 17.49; H90 -1.77 0.96 18.58; H91 -1.60 0.73 15.56; H92 -0.09 1.59 15.29; H93 -0.22 0.44 16.63; H94 -0.35 4.83 19.06", "the saddle": "Ir49 -0.01 6.28 12.58; Ir50 -1.36 8.62 12.56; Ir51 2.72 1.56 12.56; Ir52 1.37 3.92 12.64; Ir56 4.08 3.91 12.57; Ir62 1.35 -0.78 12.56; C65 -1.94 3.59 16.09; C66 -1.06 2.72 17.00; C67 -1.79 2.50 18.33; C68 -0.80 1.38 16.32; C69 0.21 3.47 17.27; C70 0.67 4.67 17.65; Co71 1.77 4.02 16.19; C72 2.29 2.37 15.68; O73 2.66 1.30 15.53; C74 3.28 4.98 16.20; O75 4.23 5.61 16.24; C76 0.86 5.09 15.12; O77 0.19 6.02 14.91; Co78 1.70 3.31 18.55; C79 0.87 3.46 20.09; O80 0.33 3.59 21.09; C81 2.00 1.55 18.53; O82 2.17 0.42 18.56; C83 3.25 4.05 19.03; O84 4.25 4.52 19.33; H85 -2.89 3.09 15.90; H86 -1.46 3.75 15.12; H87 -2.14 4.57 16.53; H88 -1.97 3.44 18.85; H89 -2.76 2.02 18.14; H90 -1.21 1.84 18.99; H91 -1.75 0.87 16.13; H92 -0.31 1.52 15.35; H93 -0.18 0.73 16.93; H94 0.33 5.67 17.90", "the path's end": "Ir49 -0.02 6.30 12.54; Ir50 -1.32 8.59 12.60; Ir51 2.71 1.59 12.71; Ir52 1.33 3.94 12.73; Ir56 4.10 3.93 12.81; Ir62 1.33 -0.80 12.61; C65 -0.87 3.05 16.29; C66 0.22 2.11 16.82; C67 0.11 2.06 18.35; C68 0.00 0.72 16.24; C69 1.59 2.67 16.50; C70 2.30 3.77 16.76; Co71 2.56 3.25 14.86; C72 2.72 -0.07 13.99; O73 2.75 -0.28 15.17; C74 4.14 4.38 14.72; O75 4.72 5.04 15.50; C76 1.30 4.63 14.58; O77 0.79 5.48 15.22; Co78 3.48 2.29 16.96; C79 4.47 3.28 18.04; O80 5.09 3.93 18.75; C81 3.12 0.76 17.78; O82 2.95 -0.23 18.33; C83 4.76 1.67 15.94; O84 5.67 1.27 15.36; H85 -1.84 2.65 16.57; H86 -0.84 3.11 15.20; H87 -0.77 4.06 16.69; H88 0.25 3.06 18.78; H89 -0.89 1.71 18.62; H90 0.84 1.39 18.80; H91 -1.01 0.37 16.48; H92 0.09 0.73 15.15; H93 0.72 -0.01 16.61; H94 2.24 4.76 17.17"}, "notes_on_the_results": {"doubts": ["At the saddle none of the step's own bonds is clearly forming or breaking: each is either well beyond a bond's length or little changed by the unstable mode, in which C76 moves most. So it's either a very loose saddle or that of another motion on the way, such as a group's turning. Values that rest on it are this path's, and a better path may lie lower."]}, "run_times": ["search for the step's paths with the learned potential PET-MAD and D3(BJ), 2 runs (94 atoms): 4,956 to 4,987 s each on 16 vCPUs (AMD EPYC, Intel Xeon).", "first guesses at the step's saddles with the learned potential PET-MAD and D3(BJ), 2 runs (94 atoms): 342 to 361 s each on 16 vCPUs (AMD EPYC, Intel Xeon).", "searches for saddles and their ends with a learned potential, and not DFT, 6 runs (94 atoms): 17 to 966 s each on one shared H100.", "turning groups about their bonds, with no energies, 2 runs: 3 s each on 4 vCPUs (AMD EPYC).", "relaxations with a learned potential, and not DFT, 3 runs (94 atoms): 29 to 85 s each on one shared H100.", "checks of the proposed structures with the learned potential PET-MAD and D3(BJ), 3 runs (94 atoms): 37 to 149 s each on 8 vCPUs (AMD EPYC).", "r²SCAN+rVV10 relaxation in our DFT code, with the learned potential PET-MAD choosing the steps, 24 runs (64 to 94 atoms): 152 to 1,175 s each on 16 vCPUs (AMD EPYC, Intel Xeon).", "r²SCAN+rVV10 single point in our DFT code, with a search for lower electronic states, 27 runs (64 to 94 atoms): 723 to 6,357 s each on 16 vCPUs (AMD EPYC, AMD EPYC 9755, Intel Xeon, Intel Xeon 6975P-C).", "r²SCAN+rVV10 relaxation of a molecule in our DFT code, with the learned potential PET-MAD choosing the steps (30 atoms): 104 s on 16 vCPUs (AMD EPYC 9755).", "r²SCAN+rVV10 single point of a molecule in our DFT code, with a search for lower electronic states (30 atoms): 87 s on 16 vCPUs (AMD EPYC).", "r²SCAN+rVV10 search for saddles and their ends in our DFT code, with the learned potential PET-MAD choosing the steps, 2 runs (94 atoms): 19,339 to 25,349 s each on 16 vCPUs (AMD EPYC, Intel Xeon).", "search for the lowest product with the learned potential PET-MAD and D3(BJ) (94 atoms): 294 s on 16 vCPUs (AMD EPYC).", "rev-vdW-DF2 single point in our DFT code, with a search for lower electronic states, 6 runs (64 to 94 atoms): 341 to 1,137 s each on 16 vCPUs (AMD EPYC, Intel Xeon).", "RPBE single point in our DFT code, with a search for lower electronic states, 6 runs (64 to 94 atoms): 386 to 1,102 s each on 16 vCPUs (AMD EPYC, Intel Xeon, Intel Xeon 6975P-C).", "rev-vdW-DF2 single point of a molecule in our DFT code, with a search for lower electronic states (30 atoms): 57 s on 16 vCPUs (AMD EPYC).", "RPBE single point of a molecule in our DFT code, with a search for lower electronic states (30 atoms): 87 s on 16 vCPUs (Intel Xeon).", "rev-vdW-DF2 single points on 3 structures in our DFT code, with a search for lower electronic states (94 atoms): 1,579 s on 16 vCPUs (AMD EPYC).", "RPBE single points on 3 structures in our DFT code, with a search for lower electronic states (94 atoms): 2,426 s on 16 vCPUs (AMD EPYC).", "r²SCAN+rVV10 force constants by finite differences in our DFT code, 8 runs (30 to 94 atoms): 256 to 6,670 s each on 16 vCPUs (AMD EPYC, Intel Xeon, Intel Xeon 6975P-C)."]}